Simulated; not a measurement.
{"formula": "Li2La2Ge3", "space_group": "Cmcm", "property": "orbital make-up of the electronic states", "method": {"name": "r²SCAN, with Löwdin's projections of the states", "program": "our DFT code", "known_error": "In our tests on 61 crystals, our DFT code and VASP agreed within 0.05 eV on a centre and 1 point on a share nine times in ten, but another choice of orbitals often changes a share by 10 to 60% of itself, and typically moves a centre by 0.1 eV, or by 0.3 for an early metal's d and 0.7 for a metal's p."}, "notes": ["Our DFT code projects the states on free atoms' orbitals, made orthogonal by Löwdin's method, and our own script averages over energy, so counts and shares are approximate.", "A shell's centre is the mean energy of the middle 80% of its filled states, over all its element's atoms, and its marks are the means around their 10% and 90% points. Its count includes its share of the bonds, so a formally empty shell has one too.", "Energies are from the Fermi level, and states are counted down to −12 eV, or −17 for La 5d, Ge 4s and Ge 4p. A shell may have gaps between its marks, so its centre is a mean and needn't be a level. Weight in a distant band can pull a mark far out, and the centre too.", "Densities of states are of both spins, and are converged to about 5%, except beside narrow peaks and in dips. Those at the Fermi level are averaged over about 0.1 eV, so beside a steep edge they take in its tail.", "The rest of the states lies in shells that aren't named, such as most elements' outer s, or in no orbital, as between the atoms. Most metals' empty p shells aren't projected on, so their neighbours' counts and shares take in part of that weight.", "The d shell of La is wide enough to take in part of the neighbours' states, so its weight in the filled states and at the Fermi level can be too high.", "The f shell of La is empty in the free atom, so its count is mixed in from other states, and its weight in the filled states and at the Fermi level depends much on the projection."], "structure": {"cell": {"a": 4.548, "b": 19.033, "c": 7.036}, "sites": [["Li", "8f", 0, 0.1896, 0.0616], ["La", "4c", 0, 0.3399, 0.25], ["La", "4c", 0, 0.5523, 0.25], ["Ge", "4c", 0, 0.72, 0.25], ["Ge", "8f", 0, 0.0604, 0.5709]], "relaxed_in": "r²SCAN", "starting_structure": "a measured one from the Crystallography Open Database"}, "values": {"filled_shells": {"La 5d": {"electrons_per_atom": 2.2, "centre_eV": -2.16, "lower_mark_eV": -7.1, "upper_mark_eV": -0.6}, "La 4f": {"electrons_per_atom": 0.2, "centre_eV": -1.49, "lower_mark_eV": -4.8, "upper_mark_eV": -0.4}, "Ge 4s": {"electrons_per_atom": 1.4, "centre_eV": -8.26, "lower_mark_eV": -10.6, "upper_mark_eV": -5.5}, "Ge 4p": {"electrons_per_atom": 3.1, "centre_eV": -2.14, "lower_mark_eV": -4.9, "upper_mark_eV": -0.9}}, "states_at_the_fermi_level_per_eV_per_atom": 0.16, "mean_states_per_eV_per_atom_in_ranges_from_the_fermi_level": {"−1.5 to 0 eV": 0.52, "−0.3 to 0 eV": 0.13, "0 to 0.3 eV": 0.26, "0 to 1.5 eV": 0.4}, "shares_at_the_fermi_level_percent": {"La 5d": 48, "Ge 4p": 35, "La 4f": 9, "Ge 4s": 2, "the rest": 6}, "states_at_the_fermi_level_per_eV_per_atom_of_its_element": {"La 5d": 0.27, "La 4f": 0.052, "Ge 4s": 0.006, "Ge 4p": 0.13}}, "ground_state": {"method": "r²SCAN", "program": "our DFT code", "energy_above_hull_meV_per_atom": 0, "magnetic_order": "none"}, "notes_on_the_results": {"notes": ["Within 1.5 eV of the Fermi level the density of states, per eV and atom and averaged over about 0.1 eV, is highest (0.99) at −1.25 eV. It stays above half of that from −1.93 to −0.78 eV, which reaches beyond those 1.5 eV. Within 1.5 eV of the Fermi level it is lowest (0.12) at −0.05 eV."]}, "run_times": {"this_property": ["Our DFT code, r²SCAN single point with density of states (14 atoms, 320 k-points, 2,250-point k-mesh for the density of states): 59 s on 16 vCPUs (Intel Xeon)."]}}